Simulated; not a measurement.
{"property": "binding energies and charge levels of a defect pair", "host": "SiGe, ordered as zinc blende (the real alloy is random)", "formula": "SiGe", "space_group": "F-43m", "defect": "a vacancy of Si next to a vacancy of Si", "symbol": "v_Si–v_Si", "method": "The defects' values and the gaps are calculated by DFT, and not measured. The main ones are the hybrid HSE06's, with r²SCAN's beside them where those were obtained. The program is the DFT code (and for some runs version 0.2.0), a plane-wave PAW code, at 420 eV, with one mean-value k-point in each supercell. In every functional the cell is held at r²SCAN's lattice, and the host's sites and the distances between them are r²SCAN's. At each charge r²SCAN relaxed many starts in the small cell (sites, bonds made or broken, spins and random moves), and the best of those in the main cell. HSE06 then relaxed the best few at the charges that might be stable, with further starts where a carrier might settle on one atom. In the main cell the lowest states' energies add r²SCAN's change from that k-point to a 2×2×2 mesh. Charged cells have Kumagai and Oba's correction (Phys. Rev. B 89, 195205), by our own code, with the static permittivity. Band edges are the perfect crystal's in the same functional, a hybrid's from a coarse mesh plus r²SCAN's change to a fine one, and they aren't shifted to the measured gap. As a check of the size, r²SCAN's lowest structures were relaxed again in the large cell. There is no spin–orbit coupling, dispersion term or vibrational energy. Each run's spin is collinear and fixed. Open shells with no net spin were tried only on dangling bonds in a covalent crystal, or where some moments had turned over by themselves. Holes on separate anions were mostly tried only with parallel spins, so their net spin is undecided.", "known_error": "Against 60 measured levels of pairs, most of them in Si and none a deep one in an oxide, this method's HSE06 missed by 0.09 eV on average and by at most 0.42, so close levels or spins may be in the wrong order, and 14 of the 60 came out metastable or at or beyond a band's edge. Against 18 measured binding energies HSE06 missed by 0.21 eV on average and by at most 0.74, nearly always binding too strongly. Other functionals' values weren't checked against measurements. Levels in wide-gap oxides and nitrides are probably less sure, since they move with the share of exact exchange. The large cell moved about 95% of r²SCAN's levels and bindings by 0.09 eV or less, though it tends to move a layered host's further. Searching 61 defects again, with three times the random moves, found a lower state in HSE06 for 5 of them, by 0.2 to 0.5 eV, and at 7 of 183 stable charges.", "definitions": "The two parts are nearest neighbours of their kinds of site, and an interstitial lies beside its partner or on an atom beside it. A binding energy is the separate parts' energy less the pair's, so it's positive where they attract. At a fixed charge the parts share it in the cheapest way that their counted states allow, which may leave a hole (h⁺) or an electron (e⁻) to the crystal. At a given Fermi level each has its own stable charge, and electrons come and go at that level. A neutral defect is the lowest of its neutral state and its charged ones with their carriers given to the crystal, at the band's edge or self-trapped. Each charge has the lowest sites, shape and spin that were found for it, so a level may join states on unlike sites. Levels are thermodynamic. Stable charges, structures and unlabelled values are HSE06's. A level at or just beyond an edge is of a localised state, and may lie inside the real gap, above all where HSE06's is too narrow. Another functional's values are for the same charges, from its own valence band, and may lie outside its own gap. They're left out where no such state was obtained in it, or its lowest isn't counted. A state isn't counted if a carrier has over 30% of its weight spread on the far half of the atoms, so shallow, hydrogen-like levels are missing, and such a donor or acceptor shows as charged across the gap. Nor is one in which the host breaks down at an extreme charge, by joining its anions with more holes than the parts bring or by further atoms leaving their sites, though most that have a milder charge's shape do count, as do most pairs with v_O at +2. Such states weren't searched in full. A state's energy is its cell's less the perfect cell's, with its electrons exchanged at the valence band's top and no reservoir for its atoms. Its nearest atoms are in Å from its middle. An atom's moment is the spin in its share of the cell, which can be a neighbour's dangling bond's. A small v is a vacancy.", "notes_with_values_in_HSE06_unless_they_name_another_method": ["Some of these results are doubtful; see the notes after them."], "band_gap_eV": {"HSE06": 1.1, "r2SCAN": 0.77}, "binding_energies": {"at_fixed_charge": [{"reaction": "v_Si(0) + v_Si(+1) → v_Si–v_Si(+1)", "binding_eV": {"HSE06": 0.88, "r2SCAN": 0.68, "r2SCAN_in_the_large_cell": 0.64}}, {"reaction": "v_Si(0) + v_Si(0) → v_Si–v_Si(0)", "binding_eV": {"HSE06": 0.87, "r2SCAN": 0.74, "r2SCAN_in_the_large_cell": 0.71}}, {"reaction": "v_Si(-1) + v_Si(-1) → v_Si–v_Si(-2)", "binding_eV": {"HSE06": 0.37, "r2SCAN": 0.34, "r2SCAN_in_the_large_cell": 0.34}}], "by_fermi_level_in_HSE06": [{"fermi_level": "the valence band's top", "reaction": "v_Si(+1) + v_Si(+1) + e⁻ → v_Si–v_Si(+1)", "binding_eV": {"HSE06": 0.74}}, {"fermi_level": "mid-gap", "reaction": "v_Si(-1) + v_Si(-1) → v_Si–v_Si(0) + 2 e⁻", "doubt": "Undecided, since in HSE06 it would move by +0.9 eV with the rearranged states that aren't counted.", "binding_eV": {"HSE06": 0.52}}, {"fermi_level": "the conduction band's bottom", "reaction": "v_Si(-3) + v_Si(-3) → v_Si–v_Si(-2) + 4 e⁻", "doubt": "Undecided, since in HSE06 it would move by +1.0 eV with the rearranged states that aren't counted.", "binding_eV": {"HSE06": -0.21}}], "between_neutral_defects_in_HSE06": {"doubt": "Undecided, since in HSE06 it would move by +0.3 eV with the rearranged states that aren't counted.", "binding_eV": {"HSE06": 0.87}, "with_their_carriers_in_the_crystal": []}}, "stable_charges_in_HSE06": [1, 0, -2], "charge_transition_levels": [{"transition": "(+1/0)", "above_valence_band_eV": {"HSE06": 0.14, "r2SCAN": -0.02, "r2SCAN_in_the_large_cell": -0.01}, "below_conduction_band_in_HSE06_eV": 0.96}, {"transition": "(0/-2)", "above_valence_band_eV": {"HSE06": 0.62, "r2SCAN": 0.42, "r2SCAN_in_the_large_cell": 0.42}, "below_conduction_band_in_HSE06_eV": 0.47}], "parts_alone": {"v_Si": {"stable_charges_in_HSE06": [1, 0, -1, -2, -3], "charge_transition_levels": [{"transition": "(+1/0)", "above_valence_band_eV": {"HSE06": 0.14, "r2SCAN": 0.04, "r2SCAN_in_the_large_cell": 0.07}, "below_conduction_band_in_HSE06_eV": 0.96}, {"transition": "(0/-1)", "above_valence_band_eV": {"HSE06": 0.37, "r2SCAN": 0.22, "r2SCAN_in_the_large_cell": 0.24}, "below_conduction_band_in_HSE06_eV": 0.73}, {"transition": "(-1/-2)", "above_valence_band_eV": {"HSE06": 0.86, "r2SCAN": 0.65, "r2SCAN_in_the_large_cell": 0.63}, "below_conduction_band_in_HSE06_eV": 0.24}, {"transition": "(-2/-3)", "above_valence_band_eV": {"HSE06": 1.04, "r2SCAN": 0.86, "r2SCAN_in_the_large_cell": 0.86}, "below_conduction_band_in_HSE06_eV": 0.06}], "levels_at_or_just_beyond_an_edge_in_HSE06": [{"transition": "(+2/+1)", "above_valence_band_eV": {"HSE06": -0.06, "r2SCAN": -0.26, "r2SCAN_in_the_large_cell": -0.21}, "below_conduction_band_in_HSE06_eV": 1.16}]}}, "states": [{"method": "HSE06, with r²SCAN's change to the finer mesh in its energy", "charge": 2, "stable_for_fermi_levels_eV": null, "net_spin_μB": 0, "structure": "A 4-fold site of Si is empty. A 4-fold site of Si is empty. The two empty sites are 3.92 Å apart.", "energy_eV": {"HSE06": 1278.745}, "of_which_Kumagai_Oba_correction_eV": 0.091}, {"method": "HSE06, with r²SCAN's change to the finer mesh in its energy", "charge": 1, "stable_for_fermi_levels_eV": [0.0, 0.14], "net_spin_μB": 1, "structure": "A 4-fold site of Si is empty. A 4-fold site of Si is empty. The two empty sites are 3.92 Å apart. Its largest moments, in μB, are 0.44 on Ge.", "energy_eV": {"HSE06": 1278.629}, "of_which_Kumagai_Oba_correction_eV": -0.034, "nearest_atoms": ["Ge -2.71 -1.14 0.16", "Ge -0.08 0.93 -0.03", "Ge -2.71 1.20 2.58", "Ge 2.61 1.21 -2.71", "Ge 0.11 -1.21 -2.71", "Ge -0.04 -1.32 2.77", "Ge 2.93 -1.53 0.15"]}, {"method": "HSE06, with r²SCAN's change to the finer mesh in its energy", "charge": 0, "stable_for_fermi_levels_eV": [0.14, 0.62], "net_spin_μB": 0, "structure": "A 4-fold site of Si is empty. A 4-fold site of Si is empty. The two empty sites are 3.92 Å apart. Its largest moments, in μB, are 0.47 on Ge and -0.47 on Ge. With opposed moments it may be a broken-symmetry stand-in, in which case the true spin state and the gaps to other spins may differ.", "energy_eV": {"HSE06": 1278.767}, "of_which_Kumagai_Oba_correction_eV": 0, "nearest_atoms": ["Ge 0.16 -1.12 -2.69", "Ge -2.69 -1.12 0.16", "Ge -2.72 1.19 2.56", "Ge 2.56 1.19 -2.72", "Ge -0.06 0.93 -0.06", "Ge -0.01 -1.35 2.76", "Ge 2.76 -1.35 -0.01"], "next_state_found": {"method": "HSE06, with r²SCAN's change to the finer mesh in its energy", "higher_by_eV": {"HSE06": 0.01}, "net_spin_μB": 2, "structure": "A 4-fold site of Si is empty. A 4-fold site of Si is empty. The two empty sites are 3.92 Å apart. Its largest moments, in μB, are 0.48 on Ge and 0.48 on Ge."}}, {"method": "HSE06, with r²SCAN's change to the finer mesh in its energy", "charge": -2, "stable_for_fermi_levels_eV": [0.62, 1.1], "net_spin_μB": 0, "structure": "A 4-fold site of Si is empty. A 4-fold site of Si is empty. The two empty sites are 3.92 Å apart.", "energy_eV": {"HSE06": 1280.008}, "of_which_Kumagai_Oba_correction_eV": 0.561, "nearest_atoms": ["Ge -1.13 -2.55 -2.67", "Ge -1.14 2.66 2.56", "Ge 1.10 -2.62 -0.12", "Ge 1.10 0.12 2.63", "Ge 1.05 -0.15 -2.71", "Ge 1.06 2.69 0.13", "Ge -0.85 0.03 0.01"]}, {"method": "HSE06, with r²SCAN's change to the finer mesh in its energy", "charge": -4, "stable_for_fermi_levels_eV": null, "net_spin_μB": 4, "structure": "A 4-fold site of Si is empty. A 4-fold site of Si is empty. The two empty sites are 3.92 Å apart. Its largest moments, in μB, are 0.49 on Ge, 0.36 on Ge, 0.36 on Ge, 0.24 on Ge, 0.24 on Ge and 0.15 on Ge.", "energy_eV": {"HSE06": 1282.579}, "of_which_Kumagai_Oba_correction_eV": 1.759}], "search": {"charges_tried": [-4, -3, -2, -1, 0, 1, 2, 3, 4], "r2SCAN_relaxations_in_the_small_cell": 428, "r2SCAN_relaxations_in_the_main_cell": 92, "HSE06_relaxations": 14}, "host_crystal": {"lattice": "relaxed in r²SCAN", "primitive_cell_Å": ["2.7725 -2.7725 0.0000", "-2.7725 0.0000 -2.7724", "2.7725 2.7725 0.0000"], "atoms_Å": ["Ge 2.7725 2.7725 0.0000", "Si 1.3863 -1.3863 -1.3862"], "static_permittivity_in_r2SCAN_xx_yy_zz": [13.0, 13.0, 13.0], "supercells": {"small": {"atoms": 64, "nearest_image_Å": 11.1}, "main": {"atoms": 216, "nearest_image_Å": 16.6, "matrix": [[3, 6, 3], [3, 0, 3], [3, 0, -3]], "k_point": [0.23, -0.23, -0.25]}, "large": {"atoms": 512, "nearest_image_Å": 22.2}}}, "notes_on_the_results": {"notes_with_values_in_HSE06_unless_they_name_another_method": ["v_Si–v_Si(+1) is metastable: in r²SCAN the same atoms are 0.98 eV lower as another defect, which isn't counted and wasn't itself searched. There: One Ge lies 0.47 Å from a 4-fold site of Si, with 3 Ge at 2.47 to 2.57 Å and 1 Si at 3.11 Å. A 4-fold site of Si is empty, 3.68 Å from the Ge. A 4-fold site of Ge is empty, 2.00 Å from the Ge. The two empty sites are 2.40 Å apart. Its largest moments, in μB, are 0.38 on Si and 0.24 on Ge.", "v_Si–v_Si(0) is metastable: in r²SCAN the same atoms are 0.79 eV lower as another defect, which isn't counted and wasn't itself searched. There: One Ge lies 0.44 Å from a 4-fold site of Si, with 3 Ge at 2.47 to 2.53 Å. A 4-fold site of Si is empty, 3.64 Å from the Ge. A 4-fold site of Ge is empty, 1.97 Å from the Ge. The two empty sites are 2.40 Å apart. Its largest moments, in μB, are 0.27 on Si, 0.23 on Ge, 0.21 on Si, 0.20 on Ge and 0.16 on Ge.", "v_Si–v_Si(0) has another spin within 0.1 eV, so its spin is undecided.", "v_Si–v_Si(-2) is metastable: in r²SCAN the same atoms are 0.74 eV lower as another defect, which isn't counted and wasn't itself searched. There: One Ge lies 0.38 Å from a 4-fold site of Si, with 1 Si at 2.44 Å and 2 Ge at 2.49 to 2.50 Å. One Si lies on a 4-fold site of Ge, with 2 Si at 2.35 to 2.36 Å and 2 Ge at 2.39 to 2.44 Å. One Ge lies on a 4-fold site of Si, with 1 Si at 2.39 Å and 3 Ge at 2.44 to 2.45 Å. A 4-fold site of Ge is empty, 2.02 Å from the Ge, 3.84 Å from the Si and 5.99 Å from the Ge. A 4-fold site of Si is empty, 3.61 Å from the Ge, 4.53 Å from the Si and 6.74 Å from the Ge. The two empty sites are 2.40 Å apart.", "In HSE06, for Fermi levels from 0.00 to 0.81 eV, the atoms of v_Si–v_Si are lowest at the charge -1, by up to 0.93 eV, with an atom on or near another's site. That is taken as another defect and isn't counted, so the charges that are given as stable there are only metastable. There: One Ge lies 0.86 Å from a 4-fold site of Si, with 3 Ge at 2.52 to 2.66 Å and 2 Si at 2.82 to 2.88 Å. A 4-fold site of Ge is empty, 1.60 Å from the Ge. A 4-fold site of Si is empty, 3.47 Å from the Ge. The two empty sites are 2.40 Å apart. Its largest moments, in μB, are 0.47 on Ge.", "In HSE06, for Fermi levels from 0.81 to 1.10 eV, the atoms of v_Si–v_Si are lowest at the charge -3, by up to 1.03 eV, with an atom on or near another's site. That is taken as another defect and isn't counted, so the charges that are given as stable there are only metastable. There: One Ge lies 0.70 Å from a 4-fold site of Si, with 3 Ge at 2.51 to 2.60 Å and 2 Si at 3.00 to 3.03 Å. A 4-fold site of Ge is empty, 1.72 Å from the Ge. A 4-fold site of Si is empty, 3.47 Å from the Ge. The two empty sites are 2.40 Å apart. Its largest moments, in μB, are 0.26 on Ge, 0.18 on Si and -0.15 on Si.", "No state of v_Si–v_Si(-3) was found, as each relaxation that ended had changed it into other defects or distorted the whole cell.", "No state of v_Si–v_Si(-1) was found, as each relaxation that ended had changed it into other defects or distorted the whole cell.", "v_Si(0) has another spin within 0.1 eV, so its spin is undecided.", "v_Si(-2) has another spin within 0.1 eV, so its spin is undecided."]}, "run_times": ["search of many r²SCAN relaxations, four at a time, in the small cell, 12 runs (62 to 63 atoms): 995 to 1,994 s each on 16 vCPUs (AMD EPYC).", "r²SCAN relaxation, in the main cell, 94 runs: 5 to 29 s each on one H100.", "HSE06 band edges, in the primitive cell (2 atoms): 12 s on 32 vCPUs (AMD EPYC).", "r²SCAN band edges, in the primitive cell, 2 runs (2 atoms): 7 to 19 s each on 32 vCPUs (AMD EPYC).", "HSE06 relaxation, in the main cell, 15 runs: 10 to 80 s each on one H100.", "r²SCAN single point, in the main cell on 2×2×2 k-points, 15 runs: 7 to 17 s each on one H100.", "r²SCAN single point, in the main cell, 7 runs: 4 to 6 s each on one H100.", "r²SCAN relaxation, in the large cell, 4 runs: 13 to 29 s each on one H100."]}